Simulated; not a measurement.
{"formula": "WSe2", "space_group": "P6_3/mmc", "property": "an insulator's gap by GW with its levels iterated, and r²SCAN's screening held", "method": {"name": "evGW₀, starting from the crystal as relaxed in r²SCAN+rVV10", "program": "VASP 6.6.1; our DFT code", "as_run": ["evGW₀, by VASP on top of our DFT code's G₀W₀, on the structure that r²SCAN+rVV10 relaxed in our DFT code, without spin–orbit coupling or phonons. The levels in G are iterated, while the orbitals and the screening stay r²SCAN's."], "by_quantity": ["band gap, least direct gap: evGW₀"], "in_general": "The quasiparticle levels are put back into the Green's function until they reproduce themselves, while the orbitals and the screening stay r²SCAN's. That suits s and p semiconductors, and fails where r²SCAN's bands are poor. Spin–orbit coupling and phonons are left out. On nine simple solids it missed measured gaps, with phonons' effect removed, by 0.1 eV on average and 0.4 at worst. Our DFT code calculates the first step and VASP the further cycles. Our own scripts extrapolate the first step in plane waves and k-points, add the cycles' change, and interpolate onto denser bands."}, "notes": ["evGW₀, by VASP on top of our DFT code's G₀W₀, on the structure that r²SCAN+rVV10 relaxed in our DFT code, without spin–orbit coupling or phonons. The levels in G are iterated, while the orbitals and the screening stay r²SCAN's.", "Spin–orbit coupling on W can narrow the gap by tenths of an eV or more where its p or d states form a band edge, above all a degenerate one."], "values": {"band_gap_by_evGW₀_in_eV": 1.5, "least_direct_gap_by_evGW₀_in_eV": 1.98}, "structure": {"cell": {"a": 3.3, "c": 13.15}, "sites": [["W", "2c", "1/3", "2/3", 0.25], ["Se", "4f", "1/3", "2/3", 0.6233]], "relaxed_in": "r²SCAN+rVV10", "starting_structure": "a measured one from the Crystallography Open Database"}, "notes_on_the_results": {"notes": ["Band gap by evGW₀: 1.50 eV, indirect, from Γ to a point near k = (0.18, 0.18, 0). The least direct gap is 1.98 eV, at K. Here k is in the reciprocal axes of the conventional cell.", "Between the two edge states r²SCAN gives a gap of 1.14 eV, one step of GW from it gives 1.47 and evGW₀ gives 1.50.", "One step keeps only the share Z of the correction, 0.76 at the top and 0.77 at the bottom, and iterating the levels restores part of the rest.", "Convergence: the first step is our DFT code's, extrapolated in its k-mesh and basis, with a remainder that is fitted to higher cutoffs in small cells. What the cycles add to it is VASP's, on 27 k-points with the screening cut off at 100 eV. The numerical error is about ±0.09 eV, its largest part from the first step's extrapolations."], "on_the_method": {"caveats": ["The numerical error is about ±0.09 eV, its largest part from the first step's extrapolations."], "uncertainty_of_the_calculation": {"band gap": "0.09 eV"}}}, "run_times": {"this_calculation": ["Our DFT code, G₀W₀@r²SCAN quasiparticle energies with their ground state, 5 runs (6 atoms): from 10 s (9 k-points, 328 bands, 100 eV screening cutoff) to 4.8 min (98 k-points, 328 bands, 100 eV screening cutoff) on 4 vCPUs (AMD EPYC), summing to 8.8 min.", "Our DFT code, G₀W₀@r²SCAN quasiparticle energies with their ground state (6 atoms, 243 k-points, 328 bands, 100 eV screening cutoff): 5.3 min on 16 vCPUs (AMD EPYC).", "Our DFT code, r²SCAN+rVV10 single point with band energies (6 atoms, 98 k-points, bands at 37 k-points): 14 s on 4 vCPUs (Intel Xeon)."]}}